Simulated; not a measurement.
{"formula": "CsMgBr3", "space_group": "P6_3/mmc", "property": "Bader charges", "method": {"name": "r²SCAN+rVV10, with Bader's analysis of the density", "program": "our DFT code", "known_error": "In our tests on over 100 crystals, our DFT code's and VASP's mean charges of an element differed by 0.01 e in the median, and by about 0.3 e at most, in perchlorates, where our DFT code's match a calculation with all the electrons."}, "notes": ["A Bader charge is not an oxidation state: in a salt it's usually smaller, and in an alloy it also counts how the atoms share the space.", "Our own script averages the atoms' charges, and gives any maximum of the density on a bond between two like atoms of a non-metal or metalloid to those atoms.", "The remaining notes are on the crystal's structure and ground state.", "The gap of a halide in r²SCAN+rVV10 is typically 25 to 35% too narrow, by our tests."], "caution": "The crystal's structure or ground state is in some doubt; see the notes after the results.", "structure": {"cell": {"a": 7.551, "c": 6.447}, "sites": [["Cs", "2c", "1/3", "2/3", 0.25], ["Mg", "2a", 0, 0, 0], ["Br", "6h", 0.8379, 0.6758, 0.25]], "relaxed_in": "r²SCAN+rVV10", "starting_structure": "a calculated one from the Materials Project"}, "values": {"mean_charges_e": {"Cs": 0.87, "Mg": 1.71, "Br": -0.86}, "mean_basin_volumes_Å3": {"Cs": 38.4, "Mg": 5.8, "Br": 38.3}}, "ground_state": {"method": "r²SCAN+rVV10", "program": "our DFT code", "energy_above_hull_meV_per_atom": 0, "magnetic_order": "none"}, "notes_on_the_results": {"notes": ["The remaining notes are on the crystal's structure and ground state.", "Learned potentials relaxed some other structures of this formula and put them higher, and DFT didn't calculate them, so one may still be lower."]}, "run_times": {"this_property": ["Our DFT code, r²SCAN+rVV10 single point with Bader charges (10 atoms, 150 k-points): 19 s on 4 vCPUs (AMD EPYC)."]}}